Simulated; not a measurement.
{"formula": "Cs2MgGe3Se8", "space_group": "P2_12_12_1", "property": "relaxed structure and ground state", "method": {"name": "BEEF-vdW", "program": "VASP 6.6.1", "in_general": "The crystal is relaxed with density functional theory in VASP, a plane-wave PAW code, using BEEF-vdW, a nonlocal van der Waals functional that was trained on molecules, solids and surfaces, with spin. DFT starts from a learned potential's guess (PET-MAD or PET-OMat) where that lies near the starting structure, and from the starting structure too where the guess goes far. A few collinear magnetic orders are tried wherever a moment survives, and the relaxation keeps the starting symmetry unless such an order lowers it. All this is at 0 K, for perfectly ordered crystals, without zero-point energy, spin–orbit coupling or a Hubbard U. VASP gives the energies, forces and stresses, and our own optimiser moves the atoms and the cell, with the stress corrected for the finite cutoff."}, "structure": {"cell": {"a": 7.88, "b": 13.698, "c": 18.233}, "sites": [["Cs", "4a", 0.219, 0.2008, 0.3476], ["Cs", "4a", 0.2425, 0.1271, 0.9439], ["Mg", "4a", 0.0124, -0.0036, 0.6498], ["Ge", "4a", 0.0142, 0.5289, 0.3477], ["Ge", "4a", 0.2325, 0.5481, 0.6796], ["Ge", "4a", 0.2425, 0.5522, 0.0194], ["Se", "4a", -0.0005, 0.413, 0.4516], ["Se", "4a", 0.0035, 0.9226, 0.2615], ["Se", "4a", 0.0045, 0.1151, 0.7618], ["Se", "4a", 0.011, 0.1088, 0.5328], ["Se", "4a", 0.2122, 0.3776, 0.6406], ["Se", "4a", 0.2327, 0.127, 0.1497], ["Se", "4a", 0.2368, 0.381, 0.057], ["Se", "4a", 0.2404, 0.3732, 0.8465]], "relaxed_in": "BEEF-vdW", "starting_structure": "a measured one from the Crystallography Open Database", "before_relaxation": {"space_group": "P2_12_12_1", "cell": {"a": 7.663, "b": 12.724, "c": 17.772}, "sites": [["Cs", "4a", 0.2306, 0.1874, 0.3483], ["Cs", "4a", 0.2442, 0.1261, 0.9462], ["Mg", "4a", 0.0193, 0.001, 0.6524], ["Ge", "4a", 0.0168, 0.5255, 0.3467], ["Ge", "4a", 0.235, 0.5501, 0.6776], ["Ge", "4a", 0.2399, 0.56, 0.017], ["Se", "4a", 0, 0.4027, 0.4497], ["Se", "4a", 0.0038, 0.9127, 0.2622], ["Se", "4a", 0.0089, 0.1212, 0.7677], ["Se", "4a", 0.0154, 0.1207, 0.5353], ["Se", "4a", 0.221, 0.3694, 0.6402], ["Se", "4a", 0.2285, 0.1313, 0.1501], ["Se", "4a", 0.2341, 0.3796, 0.053], ["Se", "4a", 0.2365, 0.3719, 0.8435]]}}, "values": {"volume_Å3_per_atom": 35.14, "density_g_per_cm3": 3.85, "formation_energy_eV_per_atom": -0.753, "band_gap_eV": 1.5, "least_direct_gap_eV": 1.5, "magnetic_order": "none"}, "measured": ["Measured at an unlisted temperature: a = 7.663 Å, b = 12.724 Å and c = 17.772 Å (Morris et al., Chemistry of Materials, 2013; COD 4001805). The relaxed volume is 13.6% larger. In the measured cell, the relaxed fractional coordinates put every atom within 0.20 Å of its measured place. One Cs atom's nearest Cs in the measured crystal lies at 4.36 Å, and in the relaxed one those two lie 4.83 Å apart. Either the calculation or the measurement may be at fault, since published coordinates are often much less sure than the cell."], "notes_on_the_results": {"notes": ["Relaxed Cs₂MgGe₃Se₈: space group P2_12_12_1, 56 atoms in the primitive cell, 35.14 Å³ per atom, 3.85 g/cm³", "Neighbours: Cs1 has 10 Se at 3.75 to 4.55 Å [1 more Se at 5.09 Å]. Cs2 has 9 Se at 3.75 to 4.10 Å. Mg has 4 Se (2 at 2.61 and 2 at 2.63 Å) [MgSe₄ tetrahedron, angles 100 to 115°]. Ge1, Ge2 and Ge3 have 4 Se at 2.34 to 2.47 Å [GeSe₄ tetrahedron, angles 97 to 117°]. Se1 and Se5 have 2 Ge at 2.43 to 2.47 Å (83 to 103° apart) and 2 Cs at 3.88 to 4.14 Å. Se2 and Se7 have 2 Ge at 2.42 to 2.47 Å (83 to 102° apart) and 3 Cs at 3.90 to 4.46 Å. Se3 and Se6 have 1 Ge at 2.34 to 2.37 Å, 1 Mg at 2.61 to 2.63 Å and 2 Cs at 3.75 to 3.92 Å. Se4 has 1 Ge at 2.34 Å, 1 Mg at 2.63 Å and 3 Cs (1 at 3.96 and 2 at 4.10 Å). Se8 has 1 Ge at 2.35 Å, 1 Mg at 2.61 Å and 1 Cs at 3.81 Å. The shortest Ge–Ge distance is 3.23 Å and Mg–Ge 3.73 Å.", "Formation energy: −0.753 eV per atom, from bcc Cs (space group Im-3m), hcp Mg (space group P6_3/mmc), Ge (space group Fd-3m) and trigonal Se (space group P3_121).", "Magnetism: no moments survive from a start with parallel spins.", "Band gap (BEEF-vdW): 1.50 eV, direct, at Γ."]}, "run_times": {"this_calculation": ["The learned potential PET-MAD, first guess at the structure, which DFT may not use (56 atoms): 18 s on 4 vCPUs (AMD EPYC).", "VASP, BEEF-vdW single point (56 atoms, 4 k-points, spin-polarised, light settings): 18 min on 32 vCPUs (Intel Xeon).", "The learned potential PET-OMat, finite-difference Hessian to precondition DFT's relaxation, 3 runs (56 atoms): 17 to 22 s each on 4 vCPUs, summing to 61 s.", "VASP, BEEF-vdW relaxation, 3 runs (56 atoms): from 48 min (12 k-points, 4 steps) to 76 min (4 k-points, 8 steps) on 32 vCPUs (AMD EPYC), summing to 3.3 h.", "VASP, BEEF-vdW single point with band energies (56 atoms, 6 k-points, bands at 35 k-points): 57 min on 32 vCPUs (AMD EPYC).", "Together these used 145 vCPU-hours."]}}